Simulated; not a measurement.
{"property": "XPS core-level shifts at a defect", "host": "zinc-blende GaP", "formula": "GaP", "space_group": "F-43m", "defect": "Au on a site of Ga", "symbol": "Au_Ga(-2)", "charge": -2, "series": ["Core-level shifts of the host's atoms around a guest on a site of Ga in zinc-blende GaP"], "method": "Every value is calculated by DFT, and not measured, in the plane-wave PAW program VASP 6.6.1. The cell has 216 sites, on a lattice from r²SCAN in our DFT code, with one mean-value k-point, a cutoff of 410 eV, a finer grid for the density than usual and the PAW files Au, Ga_GW and P_GW. The Ga that gets a hole has Ga_d_GW instead, whose d shell is in the valence, both with the hole and without, but not in the relaxation or the table of atoms. The start is the lowest state of this charge in an earlier search of many sites, shapes and spins, in r²SCAN and HSE06. Its relaxation is in the meta-GGA r²SCAN, as a closed shell. That state's bonds, charges and core levels are used to choose at most three atoms, within 5.5 Å of the defect. On that structure, r²SCAN, the screened hybrid HSE06 and the GGA PBEsol give each one's binding energy as the difference of two total energies (ΔSCF), without and with a whole core hole. Its electron leaves the cell, the valence electrons relax, and the atoms and the other core electrons are held. The hole has no spin, and there is no spin–orbit coupling. Such an energy holds a constant of the PAW file, so only its shift is given, from a reference in the same supercell. Our own code aligns each cell with the perfect one by its far atoms' core levels, and takes out the potential of a charged defect's images, as Kumagai and Oba's point charges (Phys. Rev. B 89, 195205) in the crystal's calculated static permittivity. Bader charges are from critic2, with the smooth valence density summed in the whole density's basins, so they can differ from all-electron ones. The warm-ups start from neutral atoms' density, which in a charged cell draws a harmless warning from VASP's mixer (BRMIX).", "definitions": "A positive shift is to a higher binding energy. It's that between two peaks of one sample, with one Fermi level, in the limit of few defects. A defect that moves the Fermi level also moves all the peaks together, which isn't counted. A charged defect's own potential is counted, with no screening by free carriers or by a nearby defect of the other sign. The initial-state part is from the Kohn–Sham core level in the ground state, and the screening part is the rest, which is negative where the electrons screen the hole better than at the reference. The final state is the one that an SCF with a closed shell reached, and there are no satellites, widths or intensities. Few atoms lie beside a dilute defect, so a shift doesn't show that its peak could be seen. A small v is a vacancy.", "lab_check": "This method missed its lab check, whose mark was a mean miss of 25%. On 36 shifts of a host's atom with one or two known bonds changed, r²SCAN's mean miss was 0.63 eV, or 56% of the measured shifts' mean size (59% in HSE06 and 52% in PBEsol). Of the 34 that were measured at 0.3 eV or more, it gave 33 the right sign and 1 almost no shift, but it gave the smaller shift of Si–H in silicon the wrong sign. All are lines of O, C, Si, Ge or As, so no metal's line was checked, and none was measured at a lone defect in a bulk crystal. They are of the same bond at a surface, at an interface or in a film, where its strain, screening and charge differ. Our shift was too large in 13 of the 14 where our defect was charged (mostly O–H), and too small in 15 of the 22 where it was neutral. On 6 shifts between two forms of a guest, mostly in heavily doped or implanted samples, r²SCAN's mean miss was 2.55 eV (89%), with every sign right. Most of that miss is from two shifts in SiO₂ between forms of opposite charge, which it made about 2.5 times too large.", "known_error": "In our tests in r²SCAN, a cell about twice as large moved 35 shifts at 16 charged defects by a mean 0.02 eV (1.5% of their mean size) and at most 0.08, and 12 shifts at 6 neutral ones by a mean 0.04 eV (6%) and at most 0.15, at a deep defect in silicon. A cutoff of 600 eV with harder PAW files for the light elements moved 20 shifts by a mean 0.01 eV (0.7%). Like atoms' core levels in the perfect cells differ by up to 0.04 eV, and mostly by under 0.01, so a shift of under 0.1 eV means little. Searching 47 defects again, with three times the random moves, found a state that was over 0.1 eV lower at 5 of their 154 stable charges (3%), all in oxides.", "notes": ["Au's own line isn't given, as this defect is the reference for Au's other forms in this crystal.", "With one k-point, atoms that should be alike beside a deep defect in silicon can differ in their places and shifts, and the most shifted of them is the one given. This host has shown the same error.", "In our tests on a few gas molecules, the frozen core of this PAW file for P made P 2p shifts about 8% larger than all-electron ΔSCF's in PySCF."], "lines": [{"line": "P 2p", "atom": "P2", "which": "the P whose bonds the defect changes most, or one of several such, which is on or near a site of its own, 2.4 Å from the nearest part of the defect", "neighbours_in_r²SCAN": "3 Ga at 2.31 Å and 1 Au at 2.39 Å", "Bader_charge_in_r²SCAN_e": -0.62, "against": "the line of P in the perfect crystal", "shift_eV": {"r²SCAN": -0.96, "HSE06": -0.99, "PBEsol": -0.88}, "agreement_between_methods": "The three methods agree on the sign. They span 0.11 eV, or 12% of their mean size.", "parts_in_r²SCAN_eV": {"initial_state": -0.94, "screening": -0.02}, "alignment_and_images_included_in_r²SCAN_eV": -0.4, "reference_sites_in_r²SCAN": [{"neighbours": "4 Ga at 2.36 Å", "Bader_charge_e": -0.8}]}, {"line": "Ga 2p", "atom": "Ga15", "which": "of the Ga at and around the defect, the one with the largest initial-state shift, which is on or near a site of its own, 3.8 Å from the nearest part of the defect", "neighbours_in_r²SCAN": "4 P at 2.31 to 2.38 Å", "Bader_charge_in_r²SCAN_e": 0.79, "against": "the line of Ga in the perfect crystal", "shift_eV": {"r²SCAN": -0.71, "HSE06": -0.71, "PBEsol": -0.67}, "agreement_between_methods": "The three methods agree on the sign. They span 0.04 eV, or 6% of their mean size.", "parts_in_r²SCAN_eV": {"initial_state": -0.68, "screening": -0.03}, "alignment_and_images_included_in_r²SCAN_eV": -0.39, "reference_sites_in_r²SCAN": [{"neighbours": "4 P at 2.36 Å", "Bader_charge_e": 0.8}]}], "structure_in_r²SCAN": {"shape": "One Au lies on a 4-fold site of Ga, with 4 P at 2.39 to 2.40 Å.", "largest_force_eV_per_Å": 0.01, "triplet_above_the_closed_shell_at_this_structure_and_k_point_eV": 1.6, "nearest_and_most_shifted_atoms": {"columns": "atom, x, y and z (Å from the defect's middle), Bader charge (e), and initial-state shift (eV; Ga 2p and P 2p) from its own site in the perfect crystal, or for one of the defect's own atoms from its reference. The initial-state shifts of Ga are rough here, with the d shell frozen, which has moved them by up to 0.6 eV, or more than their size", "rows": ["Au1 0.000 0.000 0.000 -0.28 –", "P2 -1.379 1.381 -1.382 -0.62 -0.94", "P3 -1.380 -1.388 1.387 -0.62 -0.96", "P4 1.389 1.381 1.386 -0.62 -0.96", "P5 1.389 -1.387 -1.381 -0.62 -0.96", "Ga6 -2.708 2.710 -0.041 +0.79 -0.71", "Ga7 -2.708 0.040 -2.711 +0.79 -0.71", "Ga8 -0.038 2.710 -2.711 +0.79 -0.71", "Ga9 -2.709 -0.050 2.718 +0.79 -0.71", "Ga10 0.051 2.710 2.718 +0.79 -0.71", "Ga11 -2.709 -2.719 0.049 +0.79 -0.71", "Ga12 0.052 -2.719 -2.711 +0.79 -0.71", "Ga13 2.720 2.710 0.049 +0.79 -0.71", "Ga14 2.720 -0.050 -2.711 +0.79 -0.71", "Ga15 -0.040 -2.717 2.716 +0.79 -0.72", "Ga16 2.718 0.042 2.715 +0.79 -0.72", "Ga17 2.718 -2.717 -0.043 +0.79 -0.72"]}, "primitive_cell_Å": ["2.7260 -2.7260 0.0000", "-2.7260 0.0000 -2.7260", "2.7260 2.7260 0.0000"], "supercell_matrix": [[-3, -6, -3], [-3, 0, 3], [-3, 0, -3]], "nearest_image_Å": 16.4}, "run_times": ["r²SCAN relaxation in VASP, with core levels and a triplet's single point (216 atoms): 1,101 s on 16 vCPUs (Intel Xeon).", "r²SCAN relaxation of the perfect cell in VASP, with core levels (216 atoms): 505 s on 16 vCPUs (AMD EPYC).", "r²SCAN single point in VASP, and its Bader charges in critic2, 2 runs (216 atoms): 823 to 1,218 s each on 16 vCPUs (AMD EPYC).", "r²SCAN single points without a core hole and with each, in VASP, from a semilocal warm-up, 4 runs (216 atoms): 912 to 1,177 s each on 16 vCPUs (AMD EPYC, Intel Xeon).", "HSE06 single point without a core hole, in VASP, from a semilocal warm-up, 4 runs (216 atoms): 1,816 to 2,533 s each on 16 vCPUs (AMD EPYC).", "HSE06 single point with a core hole, in VASP, from a semilocal warm-up, 4 runs (216 atoms): 1,829 to 2,580 s each on 16 vCPUs (AMD EPYC, Intel Xeon).", "PBEsol single points without a core hole and with each, in VASP, from a semilocal warm-up, 4 runs (216 atoms): 366 to 689 s each on 16 vCPUs (AMD EPYC, Intel Xeon).", "PBEsol single point without a core hole, in VASP, from a semilocal warm-up (216 atoms): 176 s on 16 vCPUs (Intel Xeon)."]}